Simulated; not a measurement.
{"molecule": "TiCl3(NHtBu)", "what": "How (tert-butylamido)trichlorotitanium ionises, takes up an electron and breaks into ions, in the gas", "formula": "C4H10Cl3NTi", "ligands": {"NHtBu": "tert-butylamido"}, "about": "Each species is calculated as one molecule in vacuum, in its lowest form found. Molecules are chosen to fill series, and some have never been made.", "series": ["The ions of MCl3(NHtBu), in the gas", "The ions of TiCl3X, in the gas", "Ions by the loss of Cl from MCl3(NHtBu), in the gas", "Ions by the loss of Cl from TiCl3X, in the gas", "Ions by the loss of NHtBu from MCl3(NHtBu), in the gas", "Ions by the loss of X from TiCl3X, in the gas"], "method": {"program": "PySCF 2.15.1, with density fitting. Our own code converges most of its orbitals, by direct minimisation, moves the atoms, and does some of its sums in a faster order.", "structures": "Relaxed in ωB97X-D3(BJ) and def2-TZVP (def2-SVP on C and H past 12 atoms), with core potentials beyond Kr, and with diffuse s and p functions for an anion. Differences of its forces gave the harmonic vibrations. Hirshfeld's charges and spins rest on spherical, spin-restricted Hartree–Fock atoms in their ground configurations, with fractional fillings.", "search": "A neutral's shapes, conformers and spins were searched with the learned potential OrbMol-v2, and then with DFT. Each ion was relaxed in its likely spins, first in def2-SVP, from the neutral's structure, from forms that the potential proposed and, with up to 8 atoms, from stretched and bent ones. It's the lowest form that any start reached, even if its bonds changed. Other isomers weren't searched for, and may lie lower. For TiCl2(NHtBu)⁺, a low form with other bonds that the search had passed over was then tried in ωB97M-V. Whatever its spin, such a further form is given only if, with the shared terms, it's over 0.05 eV below the first in ωB97M-V, and below it in another functional too.", "energies": "Differences of single points on those structures, with all electrons and scalar relativity (X2C), in x2c-TZVPPall with diffuse s, p and d functions (on H, x2c-TZVPall with a diffuse s). Each electronic state is the lowest found in ωB97X-D3(BJ), and the other methods start from it. Open shells are unrestricted, and so is a singlet where that was found to lower it. The main method is ωB97M-V, whose VV10 term is added after convergence, and B2GP-PLYP is a double hybrid. Each species has the spin that is lowest in ωB97M-V, unless all three other functionals put another lower. PBE0, and r²SCAN more so, tend to spread a hole or an extra electron too widely, which makes such ions too stable. An anion counts only if it holds its electron, in ωB97M-V and at its own structure, since the energy of one that doesn't depends on the basis.", "shared_terms": "Every method's value includes the same spin–orbit shift, from two-component X2C with Boettger's screening, in a split-valence basis, with 30% exact and 70% non-collinear Slater exchange, whose spin part is scaled where a transition metal's spin would otherwise change. In tests that scaling itself lowered a state by up to 0.14 eV (2% of an ionisation energy), and which states had it isn't recorded. The shift can also miss much of a degenerate level's lowering, which matters most in small radicals of heavy metals. Adiabatic values and thresholds are for 0 K, with the same unscaled zero-point energies. Vertical ones have none. An affinity is positive where the anion lies below the neutral.", "neutrals_whose_search_was_refined_in_PBE0-D3(BJ)_in_dft": ["TiCl3(NHtBu)", "TiCl3", "NHtBu"]}, "checks_against_measurements": ["On 24 measured vertical ionisation energies of transition metals' compounds (d⁰ and d¹⁰ halides and oxides, metallocenes and two carbonyls), ωB97M-V is off by a mean of 0.22 eV (2.3%), which passes the limit of 5% that was set beforehand, as do its trends. It had no case like this one, so this counts as unchecked.", "On 23 measured adiabatic ionisation energies of transition metals' compounds (small oxides, carbonyls, Cp compounds and three monofluorides), ωB97M-V is off by a mean of 0.22 eV (2.9%), which passes the limit of 5% that was set beforehand, as do its trends. It had no case like this one, so this counts as unchecked.", "On 36 measured adiabatic electron affinities of transition metals' compounds (mostly oxides and carbonyls, with only two halides), ωB97M-V is off by a mean of 0.20 eV (9.8%), which passes the limit of 12% that was set beforehand, as do its trends. It had no case like this one, so this counts as unchecked.", "On 14 measured vertical detachment energies (two thirds of them of metal halides' closed-shell anions), ωB97M-V is off by a mean of 0.13 eV (2.7%), but that is too few to judge. It gave no value for 1 more. Its mean signed error is -2.0%, and its largest is 0.22 eV. Its differences between related molecules are 17% off, and 5 of the 5 that are clearly not zero have the right sign. The other methods' mean errors are PBE0-D3(BJ) 11.1% on 14, r²SCAN-D4 15.0% on 14, B2GP-PLYP-D3(BJ) 5.4% on 14, CCSD(T) 1.2% on 14.", "On 16 measured thresholds of dissociative ionisation (of halomethanes, three hydrides and three carbonyls), ωB97M-V is off by a mean of 0.25 eV (2.1%), which passes the limit of 3% that was set beforehand, as do its trends. It had no case like this one, so this counts as unchecked.", "Vertical affinities and the other thresholds have no check of their own."], "check_of_the_search": "120 of these molecules, of up to 25 atoms, were drawn at random and calculated again from other starts, with twice the search. Of 63 main-group ones, 59 kept their ionisation energies and adiabatic affinity within 0.05 eV (about 0.5% of an ionisation energy), and in 1 a value changed by over 0.2 eV or only one search found the ion. Of 57 with a transition metal, 54 kept their ionisation energies and adiabatic affinity within 0.05 eV (about 0.5% of an ionisation energy), and in none a value changed by over 0.2 eV or only one search found the ion.", "check_in_a_second_code": "Psi4 1.11 repeated ωB97M-V's single points for 56 small molecules drawn at random, from its own first guess and with no search for the electronic state. Of 99 adiabatic ionisation energies and affinities, 88 agree within 0.02 eV (about 0.2% of an ionisation energy, or 1% of an affinity), and 9 differ by over 0.1 eV. In 8 of those Psi4's total energies are the higher, as they would be if it stopped in a higher state. The median difference is 0.3 meV. ", "doubts": ["For 53 smaller compounds of Ti(IV), ωB97M-V's adiabatic affinities were a median 0.24 eV (14%) above CCSD(T)'s, its covalent bond energies 0.31 eV (8%) below, and its thresholds of attachment 0.37 eV (15%) below. The double hybrid's medians were within about 0.1 eV."], "ionisation": {"vertical_ionisation_energy": {"eV": {"ωB97M-V": 9.57, "PBE0-D3(BJ)": 9.33, "r²SCAN-D4": 9.16, "B2GP-PLYP-D3(BJ)": 9.57}, "agreement": "They agree on its sign, and span 0.41 eV (4% of ωB97M-V's).", "of_which_eV": {"spin–orbit": 0.0}}, "adiabatic_ionisation_energy": {"eV": {"ωB97M-V": 8.93, "PBE0-D3(BJ)": 8.76, "r²SCAN-D4": 8.66, "B2GP-PLYP-D3(BJ)": 8.93}, "agreement": "They agree on its sign, and span 0.27 eV (3% of ωB97M-V's).", "of_which_eV": {"zero-point": -0.02, "spin–orbit": 0.0}}, "the_ion's_relaxation_from_the_neutral's_structure_in_ωB97M-V_eV": -0.62, "the_orbital_that_is_emptied_in_ωB97M-V": {"percent_on": {"N 2p": 59, "Cl 3p": 14, "C 2p": 12, "Ti 3d": 11}, "rms_radius_Å": 1.8, "without_that_electron_it_is_a": "doublet"}}, "attachment": {"vertical_electron_affinity": {"eV": {"ωB97M-V": 1.83, "PBE0-D3(BJ)": 1.64, "r²SCAN-D4": 1.3, "B2GP-PLYP-D3(BJ)": 1.42}, "agreement": "They agree on its sign, and span 0.53 eV (29% of ωB97M-V's).", "of_which_eV": {"spin–orbit": 0.0}}, "adiabatic_electron_affinity": {"eV": {"ωB97M-V": 2.4, "PBE0-D3(BJ)": 2.16, "r²SCAN-D4": 1.82, "B2GP-PLYP-D3(BJ)": 1.95}, "agreement": "They agree on its sign, and span 0.58 eV (24% of ωB97M-V's).", "of_which_eV": {"zero-point": 0.05, "spin–orbit": 0.0}}, "anion's_vertical_detachment_energy": {"eV": {"ωB97M-V": 2.82, "PBE0-D3(BJ)": 2.56, "r²SCAN-D4": 2.13, "B2GP-PLYP-D3(BJ)": 2.3}, "agreement": "They agree on its sign, and span 0.69 eV (24% of ωB97M-V's).", "of_which_eV": {"spin–orbit": 0.0}}, "the_ion's_relaxation_from_the_neutral's_structure_in_ωB97M-V_eV": -0.52, "the_extra_electron's_orbital_in_the_relaxed_anion_in_ωB97M-V": {"percent_on": {"Ti 3d": 78, "Cl 3p": 12, "beyond the free atoms' filled and partly filled shells": 8}, "rms_radius_Å": 1.3, "without_that_electron_it_is_a": "singlet"}}, "breaking": {"a_threshold_is": "The least energy that an electron has to bring, for two parts at rest in their lowest forms. An ion can appear later than that, since no barrier or rate of breaking is calculated, and attachment happens only at the molecule's resonances, which aren't calculated either. A negative threshold means that the step gives out energy. To break a bond into neutrals or an ion pair, an electron usually has to excite the molecule first, which can take several eV more than the energy given. Only the breaks that are listed were calculated, and another, such as one within a ligand or the loss of H2 or HX, may need less.", "breaks": [{"parts": [{"species": "TiCl2(NHtBu)", "name": "(tert-butylamido)dichlorotitanium", "spins": {"TiCl2(NHtBu)": "doublet", "TiCl2(NHtBu)⁺": "singlet", "TiCl2(NHtBu)⁻": "triplet"}, "in_ωB97M-V_eV": {"adiabatic ionisation energy, to TiCl2(NHtBu)⁺ (rearranged)": 7.57, "adiabatic electron affinity": 1.33}, "notes": ["TiCl2(NHtBu)⁺ has 1 new Ti–C contact at a bonding distance (2.26 Å).", "In the search's def2-SVP, the lowest form with the neutral's bonds is a singlet 0.3 eV higher, which may not be a minimum."]}, {"species": "Cl", "name": "chlorine atom", "spins": {"Cl": "doublet", "Cl⁺": "triplet", "Cl⁻": "singlet"}, "in_ωB97M-V_eV": {"adiabatic ionisation energy": 12.99, "adiabatic electron affinity": 3.59}}], "thresholds": [{"bond dissociation energy at 0 K": "TiCl3(NHtBu) → TiCl2(NHtBu) + Cl", "eV": {"ωB97M-V": 3.91, "PBE0-D3(BJ)": 4.06, "r²SCAN-D4": 4.36, "B2GP-PLYP-D3(BJ)": 4.29}, "agreement": "They agree on its sign, and span 0.45 eV (12% of ωB97M-V's).", "of_which_eV": {"zero-point": -0.06, "spin–orbit": -0.04}}, {"dissociative ionisation": "e⁻ + TiCl3(NHtBu) → TiCl2(NHtBu)⁺ (rearranged) + Cl + 2 e⁻", "eV": {"ωB97M-V": 11.49, "PBE0-D3(BJ)": 11.41, "r²SCAN-D4": 11.49, "B2GP-PLYP-D3(BJ)": 11.47}, "agreement": "They agree on its sign, and span 0.08 eV (1% of ωB97M-V's).", "of_which_eV": {"zero-point": -0.06, "spin–orbit": -0.04}, "dissociation_energy_of_TiCl3(NHtBu)⁺_into_these_in_ωB97M-V_eV": 2.56}, {"dissociative ionisation": "e⁻ + TiCl3(NHtBu) → TiCl2(NHtBu) + Cl⁺ + 2 e⁻", "eV": {"ωB97M-V": 16.9, "PBE0-D3(BJ)": 17.03, "r²SCAN-D4": 17.38, "B2GP-PLYP-D3(BJ)": 17.18}, "agreement": "They agree on its sign, and span 0.48 eV (3% of ωB97M-V's).", "of_which_eV": {"zero-point": -0.06, "spin–orbit": -0.01}, "dissociation_energy_of_TiCl3(NHtBu)⁺_into_these_in_ωB97M-V_eV": 7.97}, {"dissociative attachment": "e⁻ + TiCl3(NHtBu) → TiCl2(NHtBu)⁻ + Cl", "eV": {"ωB97M-V": 2.58, "PBE0-D3(BJ)": 2.83, "r²SCAN-D4": 3.27, "B2GP-PLYP-D3(BJ)": 3.15}, "agreement": "They agree on its sign, and span 0.69 eV (27% of ωB97M-V's).", "of_which_eV": {"zero-point": -0.11, "spin–orbit": -0.04}, "dissociation_energy_of_TiCl3(NHtBu)⁻_into_these_in_ωB97M-V_eV": 4.98}, {"dissociative attachment": "e⁻ + TiCl3(NHtBu) → TiCl2(NHtBu) + Cl⁻", "eV": {"ωB97M-V": 0.33, "PBE0-D3(BJ)": 0.54, "r²SCAN-D4": 0.78, "B2GP-PLYP-D3(BJ)": 0.78}, "agreement": "They agree on its sign, and span 0.45 eV (136% of ωB97M-V's).", "of_which_eV": {"zero-point": -0.06, "spin–orbit": 0.0}, "dissociation_energy_of_TiCl3(NHtBu)⁻_into_these_in_ωB97M-V_eV": 2.73}, {"ion pair": "e⁻ + TiCl3(NHtBu) → TiCl2(NHtBu)⁺ (rearranged) + Cl⁻ + e⁻", "eV": {"ωB97M-V": 7.9, "PBE0-D3(BJ)": 7.89, "r²SCAN-D4": 7.92, "B2GP-PLYP-D3(BJ)": 7.96}, "agreement": "They agree on its sign, and span 0.07 eV (1% of ωB97M-V's).", "of_which_eV": {"zero-point": -0.06, "spin–orbit": 0.0}}]}, {"parts": [{"species": "TiCl3", "name": "titanium trichloride", "spins": {"TiCl3": "doublet", "TiCl3⁺": "singlet", "TiCl3⁻": "triplet"}, "in_ωB97M-V_eV": {"adiabatic ionisation energy": 9.18, "adiabatic electron affinity": 2.18}}, {"species": "NHtBu", "name": "tert-butylaminyl radical", "spins": {"NHtBu": "doublet", "NHtBu⁺": "singlet", "NHtBu⁻": "singlet"}, "in_ωB97M-V_eV": {"adiabatic ionisation energy, to NHtBu⁺ (rearranged)": 4.91, "adiabatic electron affinity": 0.74}, "notes": ["NHtBu⁺ has 1 stretched or broken C–C bond (2.46 Å) and 1 new C–N contact at a bonding distance (1.47 Å).", "In the search's def2-SVP, the lowest form with the neutral's bonds is a triplet 4.4 eV higher, which may not be a minimum."]}], "thresholds": [{"bond dissociation energy at 0 K": "TiCl3(NHtBu) → TiCl3 + NHtBu", "eV": {"ωB97M-V": 3.16, "PBE0-D3(BJ)": 3.25, "r²SCAN-D4": 3.43, "B2GP-PLYP-D3(BJ)": 3.61}, "agreement": "They agree on its sign, and span 0.45 eV (14% of ωB97M-V's).", "of_which_eV": {"zero-point": -0.12, "spin–orbit": 0.0}}, {"dissociative ionisation": "e⁻ + TiCl3(NHtBu) → TiCl3⁺ + NHtBu + 2 e⁻", "eV": {"ωB97M-V": 12.34, "PBE0-D3(BJ)": 12.23, "r²SCAN-D4": 12.1, "B2GP-PLYP-D3(BJ)": 12.37}, "agreement": "They agree on its sign, and span 0.27 eV (2% of ωB97M-V's).", "of_which_eV": {"zero-point": -0.1, "spin–orbit": 0.0}, "dissociation_energy_of_TiCl3(NHtBu)⁺_into_these_in_ωB97M-V_eV": 3.41}, {"dissociative ionisation": "e⁻ + TiCl3(NHtBu) → TiCl3 + NHtBu⁺ (rearranged) + 2 e⁻", "eV": {"ωB97M-V": 8.07, "PBE0-D3(BJ)": 8.19, "r²SCAN-D4": 8.47, "B2GP-PLYP-D3(BJ)": 8.53}, "agreement": "They agree on its sign, and span 0.46 eV (6% of ωB97M-V's).", "of_which_eV": {"zero-point": -0.01, "spin–orbit": 0.0}, "dissociation_energy_of_TiCl3(NHtBu)⁺_into_these_in_ωB97M-V_eV": -0.86}, {"dissociative attachment": "e⁻ + TiCl3(NHtBu) → TiCl3⁻ + NHtBu", "eV": {"ωB97M-V": 0.98, "PBE0-D3(BJ)": 1.21, "r²SCAN-D4": 1.59, "B2GP-PLYP-D3(BJ)": 1.61}, "agreement": "They agree on its sign, and span 0.63 eV (64% of ωB97M-V's).", "of_which_eV": {"zero-point": -0.15, "spin–orbit": 0.0}, "dissociation_energy_of_TiCl3(NHtBu)⁻_into_these_in_ωB97M-V_eV": 3.38}, {"dissociative attachment": "e⁻ + TiCl3(NHtBu) → TiCl3 + NHtBu⁻", "eV": {"ωB97M-V": 2.42, "PBE0-D3(BJ)": 2.64, "r²SCAN-D4": 2.8, "B2GP-PLYP-D3(BJ)": 2.88}, "agreement": "They agree on its sign, and span 0.46 eV (19% of ωB97M-V's).", "of_which_eV": {"zero-point": -0.18, "spin–orbit": 0.0}, "dissociation_energy_of_TiCl3(NHtBu)⁻_into_these_in_ωB97M-V_eV": 4.82}, {"ion pair": "e⁻ + TiCl3(NHtBu) → TiCl3⁻ + NHtBu⁺ (rearranged) + e⁻", "eV": {"ωB97M-V": 5.89, "PBE0-D3(BJ)": 6.16, "r²SCAN-D4": 6.63, "B2GP-PLYP-D3(BJ)": 6.53}, "agreement": "They agree on its sign, and span 0.74 eV (13% of ωB97M-V's).", "of_which_eV": {"zero-point": -0.04, "spin–orbit": 0.0}}]}], "notes": ["In ωB97M-V the lowest dissociative ionisation here is e⁻ + TiCl3(NHtBu) → TiCl3 + NHtBu⁺ (rearranged) + 2 e⁻, at 8.07 eV. It's the lowest in the other methods too.", "Of the thresholds given, the lowest whose ion keeps its own bonds is e⁻ + TiCl3(NHtBu) → TiCl3⁺ + NHtBu + 2 e⁻, at 12.34 eV.", "In ωB97M-V the form found of TiCl3(NHtBu)⁺ lies 0.86 eV above TiCl3 and NHtBu⁺ (rearranged), so it's at best metastable, and a loose complex of those would be lower.", "In ωB97M-V the lowest dissociative attachment here is e⁻ + TiCl3(NHtBu) → TiCl2(NHtBu) + Cl⁻, at 0.33 eV. It's the lowest in the other methods too."]}, "structures": [{"species": "TiCl3(NHtBu)", "spin": "singlet", "in_ωB97X-D3(BJ)": {"parts": [{"part": "Ti", "count": 1, "Hirshfeld_charge_e": 0.44}, {"part": "Cl", "count": 1, "distances_Å": {"Ti–Cl": 2.183}, "Hirshfeld_charge_e": -0.15}, {"part": "Cl", "count": 2, "distances_Å": {"Ti–Cl": 2.197}, "Hirshfeld_charge_e": -0.17}, {"part": "NHtBu", "count": 1, "distances_Å": {"Ti–N": 1.819}, "Hirshfeld_charge_e": 0.04}], "angles_degrees": {"Cl–Ti–Cl": [110, 111], "Cl–Ti–N": [105, 108, 110]}, "zero_point_energy_eV": 3.897, "atoms_Å": "Ti 0.000 0.000 0.000; Cl -0.441 0.965 -1.908; Cl -1.666 -1.275 0.654; Cl 1.848 -1.182 -0.106; C 1.456 2.451 2.965; C 0.377 1.406 2.658; C 0.827 0.025 3.143; C -0.959 1.791 3.306; N 0.183 1.359 1.195; H 1.631 2.516 4.050; H 1.149 3.449 2.611; H 2.404 2.184 2.473; H 0.956 0.038 4.236; H 1.785 -0.261 2.685; H 0.078 -0.745 2.904; H -0.857 1.844 4.401; H -1.731 1.046 3.060; H -1.300 2.775 2.946; H 0.030 2.282 0.795"}}, {"species": "TiCl3(NHtBu)⁺", "spin": "doublet", "⟨S²⟩_in_ωB97M-V": 0.76, "starts_relaxed": {"by the learned potential": 24, "by DFT": 3}, "in_ωB97X-D3(BJ)": {"parts": [{"part": "Ti", "count": 1, "Hirshfeld_charge_e": 0.52, "Hirshfeld_spin": 0.02}, {"part": "Cl", "count": 3, "distances_Å": {"Ti–Cl": 2.123}, "Hirshfeld_charge_e": -0.02, "Hirshfeld_spin": 0.0}, {"part": "NHtBu", "count": 1, "distances_Å": {"Ti–N": 2.046}, "Hirshfeld_charge_e": 0.53, "Hirshfeld_spin": 0.92}], "angles_degrees": {"Cl–Ti–Cl": [112, 114], "Cl–Ti–N": [103, 106, 108]}, "zero_point_energy_eV": 3.876, "atoms_Å": "Ti 0.000 0.000 0.000; Cl -0.260 1.207 -1.727; Cl -1.603 -1.378 0.261; Cl 1.935 -0.880 0.072; C 0.579 2.282 3.649; C -0.163 1.131 2.947; C 0.430 -0.236 3.283; C -1.685 1.181 3.315; N -0.149 1.356 1.525; H 0.513 2.136 4.736; H 0.131 3.259 3.408; H 1.642 2.292 3.364; H 0.332 -0.424 4.361; H 1.499 -0.277 3.028; H -0.100 -1.051 2.763; H -1.748 1.045 4.405; H -2.239 0.372 2.820; H -2.133 2.151 3.054; H -0.318 2.338 1.289"}}, {"species": "TiCl3(NHtBu)⁻", "spin": "doublet", "⟨S²⟩_in_ωB97M-V": 0.75, "starts_relaxed": {"by the learned potential": 24, "by DFT": 2}, "in_ωB97X-D3(BJ)": {"parts": [{"part": "Ti", "count": 1, "Hirshfeld_charge_e": 0.29, "Hirshfeld_spin": 0.9}, {"part": "Cl", "count": 3, "distances_Å": {"Ti–Cl": 2.324}, "Hirshfeld_charge_e": -0.34, "Hirshfeld_spin": 0.02}, {"part": "NHtBu", "count": 1, "distances_Å": {"Ti–N": 1.906}, "Hirshfeld_charge_e": -0.26, "Hirshfeld_spin": 0.03}], "angles_degrees": {"Cl–Ti–Cl": [109, 110, 115], "Cl–Ti–N": [104, 107, 111]}, "zero_point_energy_eV": 3.848, "atoms_Å": "Ti 0.000 0.000 0.000; Cl 0.459 2.255 0.321; Cl -0.312 -1.234 1.940; Cl -1.850 -0.256 -1.370; C 3.357 -2.232 -1.068; C 2.870 -0.801 -0.782; C 3.626 0.198 -1.675; C 3.123 -0.460 0.692; N 1.437 -0.704 -1.036; H 2.813 -2.947 -0.431; H 4.440 -2.338 -0.878; H 3.167 -2.501 -2.121; H 3.445 -0.026 -2.741; H 3.266 1.219 -1.476; H 4.716 0.161 -1.498; H 2.779 0.562 0.916; H 2.577 -1.156 1.348; H 4.198 -0.520 0.930; H 1.215 -0.959 -1.994"}}], "run_times": ["ωB97X-D3(BJ) relaxations of a neutral species, with its vibrations, and its single points in four functionals and with spin–orbit coupling, and its ions at that structure, its Hartree–Fock orbitals and its dipole in small fields, in PySCF, 2 runs (18 to 19 atoms): 1,826 to 2,078 s each on 8 vCPUs (AMD EPYC).", "search over the ions' shapes, conformers and spins, with the learned potential OrbMol-v2, 4 runs (4 to 19 atoms): 21 to 131 s each on 4 vCPUs (AMD EPYC, Intel Xeon).", "ωB97X-D3(BJ) relaxations of a cation, with its vibrations, and its single points in four functionals and with spin–orbit coupling, in PySCF, 2 runs (18 to 19 atoms): 1,470 to 1,924 s each on 8 vCPUs (AMD EPYC).", "ωB97X-D3(BJ) relaxations of an anion, with its vibrations, and its single points in four functionals and with spin–orbit coupling, in PySCF, 2 runs (18 to 19 atoms): 3,473 to 3,534 s each on 8 vCPUs (AMD EPYC, Intel Xeon).", "search over shapes, conformers and spins, with the learned potential OrbMol-v2 (18 atoms): 47 s on 4 vCPUs (AMD EPYC).", "ωB97X-D3(BJ) relaxations of a cation, with a single point in ωB97M-V, in PySCF (18 atoms): 83 s on 8 vCPUs (Intel Xeon).", "ωB97X-D3(BJ) relaxations of a neutral species, with its vibrations, and its single points in four functionals and with spin–orbit coupling, and its ions at that structure, its Hartree–Fock orbitals and its dipole in small fields, in PySCF, 3 runs (1 to 15 atoms): 20 to 925 s each on 4 vCPUs (AMD EPYC).", "ωB97X-D3(BJ) relaxations of a cation, with its vibrations, and its single points in four functionals and with spin–orbit coupling, in PySCF, 3 runs (1 to 15 atoms): 14 to 662 s each on 4 vCPUs (AMD EPYC).", "ωB97X-D3(BJ) relaxations of an anion, with its vibrations, and its single points in four functionals and with spin–orbit coupling, in PySCF, 3 runs (1 to 15 atoms): 13 to 838 s each on 4 vCPUs (AMD EPYC)."]}